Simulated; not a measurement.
{"formula": "NbIBrCl2", "space_group": "Immm", "property": "band gap", "method": {"name": "HSE06, without phonons or spin–orbit coupling, but for the values that name the coupling", "program": "dft", "known_error": "We have no test on such crystals, and in our tests on other compounds of early transition metals HSE06 was usually wider than the measured gap, mostly an edge of absorption, by 0.4 to 1.0 eV."}, "notes": ["HSE06's band edges were sought on its k-mesh, at points where the ground state's bands lie at or near their edges, and where its own levels pointed to a narrower gap. So a place that symmetry doesn't fix is usually taken from those bands, and is only rough.", "The change that spin–orbit coupling makes to the gap is from HSE06 made self-consistent with it.", "Coordinates of k are in the reciprocal axes of the conventional cell."], "structure": {"cell": {"a": 7.266, "b": 8.121, "c": 9.734}, "sites": [["Nb", "4e", 0.2181, 0, 0], ["I", "4i", 0, 0, 0.231], ["Br", "4j", 0.5, 0, 0.1816], ["Cl", "8n", 0.2369, 0.2852, 0]], "relaxed_in": "r²SCAN+rVV10", "starting_structure": "a calculated one from the Open Quantum Materials Database"}, "values": {"band_gap_eV": 1.96, "gap_type": "indirect", "valence_top_at": "near k = (0, 0.5, 0)", "conduction_bottom_at": "Γ", "least_direct_gap_eV": 2.0, "least_direct_gap_at": "Γ", "band_gap_with_spin_orbit_eV": 1.95, "least_direct_gap_with_spin_orbit_eV": 1.98}, "ground_state": {"method": "r²SCAN+rVV10", "program": "dft", "energy_above_hull_meV_per_atom": 6, "band_gap_eV": 1.22, "band_gap_with_spin_orbit_eV": 1.21, "magnetic_order": "none"}, "run_times": {"this_property": ["HSE06 single point with band energies, 2 runs (10 atoms): 12 s (16 k-points, bands at 1 k-point) and 22 s (4×4×4 k-mesh, bands at 2 k-points) on 16 vCPUs (Intel Xeon).", "HSE06+SOC single point with band energies (10 atoms, 16 k-points, bands at 1 k-point): 86 s on 16 vCPUs (Intel Xeon).", "Together these used 32 vCPU-minutes."]}}